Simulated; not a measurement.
{"subject": "A step of wet etching: the As–O bond of As(OH)₂–OAs(OH)₂, attacked in water by F⁻, with 3 further water molecules", "context": "The cluster is a free molecule that stands for one site of the native oxide of a III–V compound of As, with no lattice to hold it. The etchant is met in ammonium fluoride and buffered HF. Clusters and etchants are crossed systematically, so this needn't be a workable etch, and one step's rate isn't a film's etch rate.", "cluster_smiles": "O[As](O)[O:2][As:1](O)O", "etchant_smiles": "[F-:3]", "numbered_atoms": "1 is the centre, 2 leaves it, and 3 or an atom like it attacks. Protons on N, O, S and halogens are free to move, so the names are of the starting forms.", "total_charge": -1, "method": {"search": "A learned potential (OrbMol-v2), with a correction for the solvent that we fitted to DFT, searched at random for the complexes, intermediates and saddles, with protons passing directly or by way of the other molecules. It kept only paths on which the named etchant breaks the named bond, though a water may bind the centre too, and which leave the cluster's other bonds whole. So an attack by another of the molecules, on another bond or on a capping group may be faster. Most of that search ran on a quicker network that we taught to copy the potential, which then refined the lowest. All structures are closed shells, so no path by way of radicals, or of the solid's own electrons and holes, was searched.", "structures_and_vibrations": "B3LYP-D4 in PySCF, in a C-PCM continuum of water with SMD's radii (but at least 2 Å for metals), then converged the lowest candidates, followed each saddle downhill to both its ends by relaxations in short steps, and gave the vibrations, by differences of its forces. Its basis is def2-SVP on H to F, and def2-TZVP on heavier atoms without the main groups' f functions, with diffuse functions on N, chalcogens and halogens. Every structure, vibration and energy here is from DFT or beyond. ", "energies": "Final energies are single points by PySCF, in the def2-TZVPD basis with density fitting, in SMD's continuum of water at 25 °C, with SMD18's radii for Br and I and at least 2 Å for each metal. Elements past Kr have def2's scalar-relativistic core potentials, and there is no other relativity, no spin–orbit coupling and no counterpoise correction. The second continuum is C-PCM, with 1.2 times the van der Waals radii (1.32 Å for H, and at least 2.4 Å for metals) and no surface tensions. The values in a vacuum are on the same structures. There most ions with two or more negative charges don't bind their last electrons, which only the basis holds in. CCSD(T) is a composite estimate of its basis limit in a vacuum, with ωB97M-V's solvation energy added: Hartree–Fock in quadruple zeta, MP2's correlation extrapolated from triple and quadruple zeta (both by PySCF), and Psi4's DLPNO-CCSD(T) less its local MP2 in triple zeta, with its normal cut-offs, but for a tight one on pairs and looser ones on triples. The bases are jun-cc-pV(n+d)Z for H, B to F and Al to Cl, cc-pwCVnZ for the d block, and aug-cc-pwCVnZ less its highest diffuse shell for the heavier p block, with core potentials from Cu on. The d block's outer cores and the heavier p block's d shells are correlated, and other cores are frozen. On 14 small reactions of ours, the local approximation was 0.014 eV (0.6% of their mean size) from canonical CCSD(T) on average, and at most 0.04 eV (3%), and bound every complex a little too weakly.", "charges_and_bond_orders": "Charges, Wiberg's bond orders (both in intrinsic atomic orbitals) and frontier levels are ωB97M-V's in SMD. Atoms are numbered by their lines in that point's own structure, and angles are in degrees.", "free_energies": "A free energy adds to each method's energy the zero-point and thermal terms of a rigid rotor and harmonic oscillator, with Grimme's free-rotor entropy for soft modes, at 1 mol/L. Each state is the lowest arrangement that was found for it, with no symmetry number or entropy of conformers, so values are for one bond. Changes of conformer and of hydrogen bonds, the moves of protons away from an intermediate's centre or within the reactants' and products' complexes, and a metal's uptake of water are all taken to be fast.", "barriers_and_rates": "The barrier is the largest rise in free energy along the path, from the separate reactants, their complex, or any intermediate that is reached before that rise's top. B3LYP-D4, with estimated thermal terms, judges which minima off the path are so reached. But where such a minimum seemed deep enough to raise the barrier, and its way in lay within about 30 kJ/mol of that top, ωB97M-V at 25 °C settles it for all methods. Every method's barrier is along the path that is lowest by ωB97M-V, which needn't be its own lowest. Rates are Eyring's, with no tunnelling or recrossing. The continuum is that of pure water at 25 °C at every temperature, which is a rough stand-in for a hot or concentrated bath, and its own entropy is counted in the energy. Bringing molecules together costs a gas's entropy here, so a barrier from the separate reactants probably grows too fast with temperature, by roughly 15 kJ/mol in 100 K, and these rates give no reliable activation energy."}, "known_errors": "These calculations missed their check against measurements, in every method. On 31 measured rates of molecules in water, ωB97M-V's barriers are 13 kJ/mol (17%) off on average, which is over a hundredfold in rate. It orders 49 of 53 clearly different pairs of molecules' rates rightly, but its differences are about as far off as the measured ones are large. Against 19 etch rates of Si, Ge and their compounds, each taken as one site's barrier, it's 27 kJ/mol (30%) off, and orders only 16 of 21 clear pairs rightly, so it doesn't predict selectivities. Its 22 activation energies are 30 kJ/mol (51%) too low on average. No molecule tested an oxidation, fluoride's attack on Si, or any bond of Si or Ge but Si–O, and nothing tested HfO₂, ZrO₂, a low-k film or any III–V compound but AlN. In our own tests, three new searches in place of the one, with an earlier and less thorough way of following them up, moved 102 barriers by 4 kJ/mol (6%) on average, 13 of them by over 10, and by at most 26. Converging and vibrating the structures again in a triple-zeta basis on every atom moved 21 smaller cases' barriers by 1.2 kJ/mol (1.4%) on average, and by at most 4. The forces leave out the grid's response. Adding it, on a finer grid, moved 34 structures' free energies by 0.3 kJ/mol on average (0.4% of a typical barrier), and by at most 3.", "separate_reactants": {"about": "The zero of every level is the cluster alone at 1 mol/L, and the etchant together with its waters at 1 mol/L, each in the continuum.", "cluster": {"centre": "As5", "centre's_charge": 1.36, "centre's_neighbours": [{"atoms": "As5–O4", "group": "O(As), which leaves", "length_ang": 1.821, "bond_order": 0.78, "charge": -0.9, "hydrogen_bonds_accepted": 0}, {"atoms": "As5–O6", "group": "OH", "length_ang": 1.848, "bond_order": 0.74, "charge": -0.83, "hydrogen_bonds_accepted": 1, "angle_from_the_leaving_atom": 98}, {"atoms": "As5–O7", "group": "OH", "length_ang": 1.797, "bond_order": 0.83, "charge": -0.86, "hydrogen_bonds_accepted": 0, "angle_from_the_leaving_atom": 99}], "highest_filled_eV": -9.56, "lowest_empty_eV": 1.063}, "etchant_with_its_waters": {"molecules": "F⁻ + 3 H₂O", "highest_filled_eV": -11.043, "imaginary_modes_counted_as_real_per_cm": ["44i"]}}, "mechanism": "associative: the centre takes a new group, and the bond breaks afterwards", "lowest_path_found": [{"point": "the reactants' complex", "molecules": "As₂H₄O₅ + F⁻ + 3 H₂O", "free_energy_at_25_C_kJ_per_mol": {"ωB97M-V": 16.2, "PBE0-D3(BJ)": 9.5, "r²SCAN-D4": 3.2, "LC-ωPBE-D3(BJ)": 18.1, "ωB97M-V in C-PCM": 1.4}, "energy_without_thermal_terms_by_ωB97M-V_kJ_per_mol": -62.0, "centre": "As5", "centre's_charge": 1.33, "centre's_neighbours": [{"atoms": "As5–O4", "group": "O(As), which leaves", "length_ang": 1.848, "bond_order": 0.71, "charge": -0.89, "hydrogen_bonds_accepted": 1}, {"atoms": "As5–O6", "group": "OH", "length_ang": 1.804, "bond_order": 0.82, "charge": -0.86, "hydrogen_bonds_accepted": 1, "angle_from_the_leaving_atom": 99}, {"atoms": "As5–O7", "group": "OH", "length_ang": 1.794, "bond_order": 0.85, "charge": -0.87, "hydrogen_bonds_accepted": 0, "angle_from_the_leaving_atom": 97}]}, {"point": "saddle 1", "what": "Between the two ends of its descents, As5–F8 forms.", "unstable_mode_per_cm": "17, which isn't imaginary", "that_mode_mostly_changes": ["As5–F8"], "free_energy_at_25_C_kJ_per_mol": {"ωB97M-V": 55.0, "PBE0-D3(BJ)": 56.2, "r²SCAN-D4": 47.8, "LC-ωPBE-D3(BJ)": 61.1, "ωB97M-V in C-PCM": 38.5}, "energy_without_thermal_terms_by_ωB97M-V_kJ_per_mol": -17.8, "centre": "As5", "centre's_charge": 1.33, "centre's_neighbours": [{"atoms": "As5–O4", "group": "O(As), which leaves", "length_ang": 1.86, "bond_order": 0.71, "charge": -0.9, "hydrogen_bonds_accepted": 1}, {"atoms": "As5–O6", "group": "OH", "length_ang": 1.836, "bond_order": 0.76, "charge": -0.84, "hydrogen_bonds_accepted": 1, "angle_from_the_leaving_atom": 96}, {"atoms": "As5–O7", "group": "OH", "length_ang": 1.824, "bond_order": 0.78, "charge": -0.84, "hydrogen_bonds_accepted": 1, "angle_from_the_leaving_atom": 94}, {"atoms": "As5–F8", "group": "F", "length_ang": 2.482, "bond_order": 0.13, "charge": -0.76, "hydrogen_bonds_accepted": 1, "angle_from_the_leaving_atom": 168}]}, {"point": "intermediate 1", "what": "an adduct", "molecules": "As₂H₄O₅F⁻ + 3 H₂O", "free_energy_at_25_C_kJ_per_mol": {"ωB97M-V": 54.5, "PBE0-D3(BJ)": 54.9, "r²SCAN-D4": 45.6, "LC-ωPBE-D3(BJ)": 61.8, "ωB97M-V in C-PCM": 33.9}, "energy_without_thermal_terms_by_ωB97M-V_kJ_per_mol": -15.8, "centre": "As5", "centre's_charge": 1.33, "centre's_neighbours": [{"atoms": "As5–O4", "group": "O(As), which leaves", "length_ang": 1.902, "bond_order": 0.65, "charge": -0.9, "hydrogen_bonds_accepted": 1}, {"atoms": "As5–O6", "group": "OH", "length_ang": 1.835, "bond_order": 0.76, "charge": -0.84, "hydrogen_bonds_accepted": 1, "angle_from_the_leaving_atom": 95}, {"atoms": "As5–O7", "group": "OH", "length_ang": 1.826, "bond_order": 0.77, "charge": -0.83, "hydrogen_bonds_accepted": 1, "angle_from_the_leaving_atom": 92}, {"atoms": "As5–F8", "group": "F", "length_ang": 2.313, "bond_order": 0.2, "charge": -0.75, "hydrogen_bonds_accepted": 1, "angle_from_the_leaving_atom": 172}]}, {"point": "saddle 2", "what": "Between the two ends of its descents, As5–O4 breaks.", "unstable_mode_per_cm": "59i", "that_mode_mostly_changes": ["O4–As5"], "free_energy_at_25_C_kJ_per_mol": {"ωB97M-V": 63.3, "PBE0-D3(BJ)": 62.0, "r²SCAN-D4": 51.4, "LC-ωPBE-D3(BJ)": 67.7, "ωB97M-V in C-PCM": 51.6}, "energy_without_thermal_terms_by_ωB97M-V_kJ_per_mol": -1.7, "centre": "As5", "centre's_charge": 1.42, "centre's_neighbours": [{"atoms": "As5–O4", "group": "O(As), which leaves", "length_ang": 3.267, "bond_order": 0.03, "charge": -1.0, "hydrogen_bonds_accepted": 2}, {"atoms": "As5–O6", "group": "OH", "length_ang": 1.795, "bond_order": 0.83, "charge": -0.85, "hydrogen_bonds_accepted": 1, "angle_from_the_leaving_atom": 78}, {"atoms": "As5–O7", "group": "OH", "length_ang": 1.792, "bond_order": 0.85, "charge": -0.83, "hydrogen_bonds_accepted": 1, "angle_from_the_leaving_atom": 87}, {"atoms": "As5–F8", "group": "F", "length_ang": 1.834, "bond_order": 0.59, "charge": -0.6, "hydrogen_bonds_accepted": 0, "angle_from_the_leaving_atom": 169}]}, {"point": "the products' complex", "molecules": "AsH₃O₃ + AsHO₂F⁻ + 3 H₂O", "free_energy_at_25_C_kJ_per_mol": {"ωB97M-V": 36.1, "PBE0-D3(BJ)": 29.8, "r²SCAN-D4": 21.8, "LC-ωPBE-D3(BJ)": 39.7, "ωB97M-V in C-PCM": 15.1}, "energy_without_thermal_terms_by_ωB97M-V_kJ_per_mol": -36.6, "centre": "As5", "centre's_charge": 1.34, "centre's_neighbours": [{"atoms": "As5–O4", "group": "OH(As), which leaves", "length_ang": 3.988, "bond_order": 0, "charge": -0.87, "hydrogen_bonds_accepted": 0}, {"atoms": "As5–O6", "group": "OH", "length_ang": 1.812, "bond_order": 0.81, "charge": -0.89, "hydrogen_bonds_accepted": 0}, {"atoms": "As5–O7", "group": "O", "length_ang": 1.706, "bond_order": 1.09, "charge": -0.99, "hydrogen_bonds_accepted": 2}, {"atoms": "As5–F8", "group": "F", "length_ang": 1.91, "bond_order": 0.49, "charge": -0.61, "hydrogen_bonds_accepted": 1}]}], "barrier": {"at_25_C_kJ_per_mol": {"ωB97M-V": 63.3, "PBE0-D3(BJ)": 62.0, "r²SCAN-D4": 51.4, "LC-ωPBE-D3(BJ)": 67.7, "ωB97M-V in C-PCM": 51.6}, "range_over_the_methods_kJ_per_mol": 16.3, "that_range_as_percent_of_ωB97M-V's_barrier": 26, "by_ωB97M-V_it_runs": "from the separate reactants to saddle 2", "its_parts_by_ωB97M-V_kJ_per_mol": {"energy_in_a_vacuum": -85.6, "the_continuum": 83.8, "zero_point_energy": 7.5, "thermal_enthalpy": -1.6, "minus_T_times_entropy": 59.2}, "the_same_rise_by_the_structures'_B3LYP-D4_kJ_per_mol": 62.8}, "rates": [{"celsius": 25, "barrier_by_ωB97M-V_kJ_per_mol": 63.3, "log10_of_the_rate_per_second_with_1_mol_per_L_of_etchant": {"ωB97M-V": 1.7, "PBE0-D3(BJ)": 1.9, "r²SCAN-D4": 3.8, "LC-ωPBE-D3(BJ)": 0.9, "ωB97M-V in C-PCM": 3.8}, "log10_of_the_dilute_rate_constant_from_the_separate_reactants_by_ωB97M-V_L_per_mol_s": 1.7}, {"celsius": 80, "barrier_by_ωB97M-V_kJ_per_mol": 74.3, "log10_of_the_rate_per_second_with_1_mol_per_L_of_etchant": {"ωB97M-V": 1.9, "PBE0-D3(BJ)": 2.1, "r²SCAN-D4": 3.7, "LC-ωPBE-D3(BJ)": 1.2, "ωB97M-V in C-PCM": 3.6}}], "net_reaction": {"about": "That bond's reaction with the neutral reagent, between separate molecules in the continuum with no explicit water, each at 1 mol/L but for water, which is pure. Against eight measured equilibria, ωB97M-V's net reactions are 28 kJ/mol (109%) too favourable for the four in which HF replaces a borate's OH, and 6 (47%) off on average for the rest. Against the NBS tables (Wagman et al., J. Phys. Chem. Ref. Data 11, Suppl. 2, 1982), ωB97M-V in SMD hydrates a lone HF 14 kJ/mol (43%) too weakly, and a water 4 kJ/mol (16%) too strongly, which by itself makes the side with HF too high.", "smiles": "F + O[As](O)O[As](O)O >> O[As](O)F + O[As](O)O", "free_energy_at_25_C_kJ_per_mol": {"ωB97M-V": -40.6, "PBE0-D3(BJ)": -36.3, "r²SCAN-D4": -43.7, "LC-ωPBE-D3(BJ)": -38.8, "CCSD(T)": -33.0, "ωB97M-V in C-PCM": -33.1}, "energy_without_thermal_terms_by_ωB97M-V_kJ_per_mol": -20.7}, "starts_in_the_search": 10732, "doubts": ["Some of these results are doubtful; see the notes after them."], "series": ["M(OH)₂–OM(OH)₂, in which what changes is the element M", "As(OH)₂–OAs(OH)₂ with each etchant"], "structures_ang": {"the separate cluster": ["O -0.747 1.045 1.390", "As 0.690 1.654 0.398", "O 1.780 0.318 0.911", "O 0.170 0.983 -1.211", "As -0.522 -0.645 -1.642", "O 0.636 -1.676 -0.636", "O -1.847 -0.708 -0.430", "H -1.339 1.792 1.585", "H 1.476 -0.529 0.504", "H 1.302 -2.069 -1.226", "H -1.599 -0.164 0.357"], "the reactants' complex": ["O 1.556 -2.783 0.805", "As 1.467 -1.713 -0.659", "O -0.308 -1.775 -0.980", "O 1.546 -0.085 0.162", "As 1.360 0.428 1.927", "O 0.247 -0.883 2.471", "O 0.220 1.781 1.630", "F -1.816 -1.277 1.036", "O 1.451 1.881 -1.741", "O -1.983 1.180 0.187", "O -0.960 0.585 -2.387", "H 1.069 -2.374 1.555", "H -0.888 -1.614 -0.169", "H -0.593 -0.990 1.916", "H -0.577 1.550 1.068", "H 1.544 1.228 -1.005", "H 1.260 2.722 -1.300", "H -2.027 0.241 0.512", "H -1.702 1.086 -0.751", "H -0.738 -0.292 -2.001", "H -0.130 1.101 -2.276"], "saddle 1": ["O 1.375 -2.648 -0.560", "As 2.710 -1.620 -1.235", "O 3.684 -1.357 0.280", "O 1.826 -0.036 -1.262", "As 0.817 0.826 0.040", "O -0.096 -0.669 0.591", "O 2.112 0.669 1.314", "F -0.105 1.885 2.087", "O -2.439 2.047 1.077", "O -0.635 -0.343 -2.878", "O -2.463 -0.032 -0.664", "H 0.759 -2.068 -0.046", "H 3.215 -0.731 0.878", "H -0.998 -0.616 0.192", "H 1.694 1.087 2.094", "H -3.080 1.945 1.796", "H -1.529 1.990 1.517", "H 0.247 -0.313 -2.461", "H -1.258 -0.220 -2.133", "H -3.284 -0.539 -0.580", "H -2.553 0.745 -0.047"], "intermediate 1": ["O 0.346 2.368 3.004", "As -1.080 2.318 1.869", "O -1.743 0.680 2.296", "O -0.203 1.856 0.360", "As 0.988 0.422 -0.019", "O -0.042 -0.851 0.809", "O 1.989 0.765 1.469", "F 2.582 -1.242 -0.216", "O -1.314 -1.696 -1.501", "O -2.002 1.058 -1.664", "O 1.308 -2.321 -2.203", "H 1.042 1.749 2.685", "H -1.179 -0.010 1.864", "H -0.575 -1.284 0.095", "H 2.684 0.082 1.473", "H -1.529 -0.753 -1.676", "H -0.416 -1.852 -1.879", "H -1.458 1.431 -0.933", "H -2.918 1.140 -1.359", "H 1.844 -1.917 -1.459", "H 1.675 -1.942 -3.015"], "saddle 2": ["O 1.872 -0.251 0.363", "As 1.147 0.616 1.913", "O 0.683 2.130 0.990", "O -0.366 -0.189 1.973", "As -1.467 -0.366 -1.098", "O -0.019 -1.425 -1.158", "O -0.702 1.233 -1.363", "F -1.833 -0.710 -2.862", "O -0.617 -2.792 1.447", "O 1.924 1.140 -1.998", "O -2.664 1.150 1.936", "H 2.640 -0.782 0.632", "H 0.079 1.898 0.250", "H 0.703 -1.057 -0.574", "H 0.218 1.181 -1.750", "H -0.505 -1.831 1.696", "H -0.491 -2.766 0.484", "H 2.061 0.640 -1.155", "H 2.159 0.516 -2.701", "H -1.789 0.663 1.923", "H -3.033 1.001 1.053"], "the products' complex": ["O 0.791 0.838 1.417", "As 0.052 2.340 0.674", "O -0.729 1.566 -0.754", "O -1.334 2.403 1.823", "As -2.328 -1.392 1.105", "O -0.760 -1.317 2.009", "O -1.912 -0.735 -0.413", "F -2.989 0.233 1.861", "O 2.971 0.209 -0.121", "O -0.107 -2.107 -1.839", "O 1.266 0.265 -2.249", "H 1.617 0.597 0.920", "H -1.197 0.685 -0.550", "H -0.201 -0.540 1.735", "H -1.888 1.587 1.822", "H 2.432 0.183 -0.956", "H 3.281 -0.700 0.009", "H -0.796 -1.650 -1.276", "H 0.380 -2.675 -1.223", "H 0.852 -0.629 -2.189", "H 0.600 0.839 -1.805"]}, "notes_on_the_results": {"doubts": ["For saddle 1: the surface is so flat that the vibrations don't confirm it as a saddle."]}, "run_times": ["search by a learned potential (OrbMol-v2) plus a model of solvation, 3 runs (10 to 21 atoms): 75 to 1,153 s each on 16 vCPUs (Intel Xeon).", "convergence of saddles, with the descents to their ends, by B3LYP-D4 in C-PCM water, in PySCF, 3 runs (21 atoms): 818 to 1,098 s each on 8 vCPUs (AMD EPYC).", "relaxation of the lowest candidates by B3LYP-D4 in C-PCM water, in PySCF, 4 runs (21 atoms): 300 to 467 s each on 8 vCPUs (AMD EPYC, Intel Xeon).", "vibrations by B3LYP-D4 in C-PCM water, in PySCF, 6 runs (11 to 21 atoms): 98 to 799 s each on 16 vCPUs (AMD EPYC, Intel Xeon).", "def2-TZVPD single points in PySCF, in four functionals in SMD water, and in ωB97M-V also in C-PCM and a vacuum, 12 runs (2 to 21 atoms): 11 to 1,229 s each on 4 vCPUs (AMD EPYC, Intel Xeon).", "relaxation of the lowest candidates by B3LYP-D4 in C-PCM water, in PySCF, 5 runs (2 to 11 atoms): 12 to 191 s each on 4 vCPUs (AMD EPYC, Intel Xeon).", "vibrations by B3LYP-D4 in C-PCM water, in PySCF, 4 runs (2 to 10 atoms): 7 to 75 s each on 4 vCPUs (AMD EPYC, Intel Xeon).", "search by a learned potential (OrbMol-v2) plus a model of solvation, 3 runs (2 to 7 atoms): 11 to 149 s each on 4 vCPUs (AMD EPYC)."]}